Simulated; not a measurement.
{"formula": "ZnBeS2", "space_group": "Pmc2_1", "property": "electronic permittivity and Born charges", "method": {"name": "HSE06 perturbation theory, with the ions held, on the structure from r²SCAN", "program": "dft", "known_error": "In our tests of HSE06 on 19 crystals without moments, the electronic permittivity was typically 2% from the measured one, and at worst 35% too low."}, "notes": ["The indices and the reflectance, at normal incidence, hold well below the gap and above the vibrations, and the polarisability is by Clausius and Mossotti's relation. A single permittivity is a mean over directions, and the single index and the reflectance follow from the mean electronic permittivity. The principal indices are listed lowest first, and the birefringence is their spread.", "Tensors have x along a and y in the plane of a and b, and a Born tensor is that of the atom at its site's listed position, with a row for each direction of the field. An element's sites are numbered in the structure's order.", "The structure's stability wasn't tested in HSE06.", "The remaining notes are on the crystal's structure and ground state.", "The gap in r²SCAN is typically 20 to 30% too narrow, by our tests."], "caution": "Some of these results are doubtful; see the notes after them.", "structure": {"cell": {"a": 3.6, "b": 6.298, "c": 5.957}, "sites": [["Zn", "2a", 0, 0.1714, 0], ["Be", "2b", 0.5, 0.34, 0.4966], ["S", "2a", 0, 0.1832, 0.3898], ["S", "2b", 0.5, 0.3544, 0.8529]], "relaxed_in": "r²SCAN", "starting_structure": "a calculated one from the Alexandria database"}, "values": {"electronic_permittivity": 5.05, "refractive_index": 2.25, "principal_refractive_indices": [2.228, 2.249, 2.263], "birefringence": 0.035, "reflectance_below_the_gap": 0.147, "electronic_polarisability_Å3_per_formula_unit": 9.26, "electronic_permittivity_tensor": [[4.96, 0, 0], [0, 5.06, 0], [0, 0, 5.12]], "born_charges_e": [{"site": "Zn", "mean": 1.93, "tensor": [[1.81, 0, 0], [0, 1.97, -0.08], [0, 0.02, 2.02]]}, {"site": "Be", "mean": 1.73, "tensor": [[1.79, 0, 0], [0, 1.63, -0.08], [0, 0.03, 1.78]]}, {"site": "S1", "mean": -1.83, "tensor": [[-1.92, 0, 0], [0, -1.77, -0.06], [0, -0.05, -1.79]]}, {"site": "S2", "mean": -1.84, "tensor": [[-1.67, 0, 0], [0, -1.83, -0.07], [0, -0.09, -2.01]]}]}, "ground_state": {"method": "r²SCAN", "program": "dft", "energy_above_hull_meV_per_atom": 26, "magnetic_order": "none"}, "notes_on_the_results": {"notes": ["Those differ slightly, which adds to the error of any difference between the runs, and can by itself fail a check.", "The field's first k-mesh was too coarse, so HSE06's response is from a finer one."]}, "run_times": {"this_property": ["HSE06 single point (8 atoms, 24 k-points): 4 s on 16 vCPUs (AMD EPYC).", "HSE06 DFPT permittivity and Born charges with their ground state (8 atoms, 24 k-points): 1.9 min on 16 vCPUs (AMD EPYC).", "HSE06 DFPT permittivity and Born charges with their ground state (8 atoms, 64 k-points, further k-points of its own for the field's response): 67 s on 16 vCPUs (Intel Xeon).", "Together these used 50 vCPU-minutes."]}}